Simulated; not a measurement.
{"formula": "KNiRuBr6", "space_group": "P312", "property": "relaxed structure and formation energy", "method": {"name": "r²SCAN+U+rVV10 (U = 2.4 eV on Ni)", "program": "dft", "known_error": "On oxides and halides with a U in our tests, it missed measured formation enthalpies by 0.03 eV per atom and volumes by 2% on average. Its competing phases and elements may have used any of our builds. Put on one zero, their energies agreed within 0.13 meV per atom in nine of ten, but about one magnetic run in fifty ended in another state."}, "notes": ["A learned potential took the relaxation's first steps, and DFT finished it. No distortion of lower symmetry was looked for, except any that an order of spins or orbitals brings, so the crystal may be unstable against one.", "The hull is built from a list of measured and predicted phases of these elements, in the same method. Most of those were relaxed by a learned potential and then loosely by DFT, which in a few left the potential's cell as it was.", "The energies of the metals with a U, and of O₂, F₂ and Cl₂, each have a shift that is fitted to measured formation enthalpies.", "Our list of phases has no other structure of this formula, so none was compared.", "Its gap is called direct or indirect in the zone of the magnetic cell, which is twice as large as the crystal's primitive cell and folds its bands.", "The calculation leaves out spin–orbit coupling, which is strong on Ru, and can change or remove the moments, and with them the order and any gap.", "r²SCAN+U+rVV10 can choose the wrong magnetic order, or give one to a crystal that really has none."], "caution": "Some of these results are doubtful; see the notes after them.", "values": {"formation_energy_eV_per_atom": -0.802, "energy_above_hull_meV_per_atom": 45, "band_gap_eV": 0.59, "gap_is_direct": true, "least_direct_gap_eV": 0.59, "density_g_per_cm3": 4.25, "volume_Å3_per_atom": 29.46, "magnetic_order": "antiferromagnetic", "kind_of_order_is_decided_in_this_method": true, "net_moment_μB_per_formula_unit": 0.0, "dimensions_of_bonding": 3, "is_polar": false, "nearest_neighbours_Å": {"Ru–Br": 2.51, "Ni–Br": 2.55, "K–Br": 3.22}, "neighbours": {"K": "6 Br at 3.22 Å [KBr₆ octahedron, angles 80 to 100°]", "Ni": "6 Br at 2.55 Å [NiBr₆ octahedron, angles 83 to 96°]", "Ru": "6 Br at 2.51 Å [RuBr₆ octahedron, angles 84 to 96°]", "Br": "1 Ru at 2.51 Å, 1 Ni at 2.55 Å (Ru–Br–Ni 96°) and 1 K at 3.22 Å"}, "shortest_distances_of_other_pairs_Å": {"Ni–Ru": 3.77}, "lowest_mixture_of_other_formulas": [{"formula": "K3Ru2Br9", "space_group": "P6_3/m", "share_of_atoms": 0.518, "formation_energy_eV_per_atom": -1.089, "structure_is_by_analogy": true}, {"formula": "NiBr2", "space_group": "R-3m", "share_of_atoms": 0.333, "formation_energy_eV_per_atom": -0.666, "structure_is_from": "the Materials Project"}, {"formula": "RuBr3", "space_group": "Pmmn", "share_of_atoms": 0.148, "formation_energy_eV_per_atom": -0.405, "structure_is_from": "the Materials Project"}], "energy_above_that_mixture_meV_per_atom": 45}, "structure": {"cell": {"a": 6.532, "c": 7.177}, "sites": [["K", "1a", 0, 0, 0], ["Ni", "1d", "1/3", "2/3", 0.5], ["Ru", "1f", "2/3", "1/3", 0.5], ["Br", "6l", 0.3688, 0.0046, 0.2991]], "relaxed_in": "r²SCAN+U+rVV10 (U = 2.4 eV on Ni)", "before_relaxation": {"source": "a calculated one from the Alexandria database", "space_group": "P312", "cell": {"a": 6.627, "c": 7.434}, "sites": [["K", "1a", 0, 0, 0], ["Ni", "1d", "1/3", "2/3", 0.5], ["Ru", "1f", "2/3", "1/3", 0.5], ["Br", "6l", 0.3716, 0.004, 0.3078]]}}, "notes_on_the_results": {"notes": ["Through its 6 Br, Ni shares edges with 3 Ru. Through its 6 Br, Ru shares edges with 3 Ni. That count leaves out K.", "The formation energy is relative to bcc K, Ni's fitted energy, hcp Ru and solid Br₂.", "In its magnetic order, a distortion strains the crystal by up to 0.5% and shifts atoms by up to 0.03 Å, which is averaged out in the structure that is given. Before that averaging, Ru has 6 Br (2 at 2.48, 2 at 2.52 and 2 at 2.53 Å).", "Occupations of the d shells' natural orbitals, out of 1 for each spin, with U = 2.4 eV on Ni: Ni, majority 1.00 × 5 and minority 1.00 × 3, 0.20, 0.19.", "The crystal has moments on Ru, which has no U, and in our tests on such compounds the gap in r²SCAN+U+rVV10 was typically a third of HSE06's."]}, "run_times": {"relaxation_and_ground_state": ["The learned potential PET-OMat, first guess at the structure, which DFT may not use (9 atoms): 8 s on 4 vCPUs (AMD EPYC).", "r²SCAN+U+rVV10 single point, 7 runs (9 atoms, spin-polarised): from 51 s (5×5×5 k-mesh, light settings) to 87 s (48 k-points) on 4 vCPUs (Intel Xeon), summing to 8.2 min.", "r²SCAN+U+rVV10 single point, 4 runs (spin-polarised): from 18 s (18 atoms, 75 k-points, light settings) to 49 s (9 atoms, 448 k-points) on 16 vCPUs (Intel Xeon), summing to 1.8 min.", "r²SCAN+U+rVV10 search for the lowest filling of the orbitals (9 atoms, 12 k-points, spin-polarised, light settings): 4.3 min on 4 vCPUs (Intel Xeon).", "r²SCAN+U+rVV10 relaxation (9 atoms, 180 k-points, spin-polarised, 7 steps): 3.0 min on 16 vCPUs (Intel Xeon).", "r²SCAN+U+rVV10 single point (9 atoms, 5×5×5 k-mesh, light settings): 12 s on 4 vCPUs (Intel Xeon).", "r²SCAN+U+rVV10 single point, 17 runs (spin-polarised): from 10 s (9 atoms, 81 k-points, light settings) to 5.4 min (36 atoms, 48 k-points) on 16 vCPUs, summing to 15 min.", "r²SCAN+U+rVV10 relaxation, 3 runs (spin-polarised): from 28 s (18 atoms, 36 k-points, 5 steps) to 9.6 min (36 atoms, 3×3×3 k-mesh, 8 steps) on 16 vCPUs (Intel Xeon), summing to 11 min.", "r²SCAN+U+rVV10 single point with band energies, 2 runs (18 atoms, 96 k-points, spin-polarised): 50 s (bands at 5 k-points) and 76 s (bands at 78 k-points) on 16 vCPUs (Intel Xeon).", "Together these used 9.7 vCPU-hours."]}}